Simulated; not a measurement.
{"formula": "Cu(NO3)2", "space_group": "Pmn2_1", "property": "effective masses", "method": {"name": "r²SCAN without spin–orbit coupling or phonons, as the bare bands' conductivity masses, averaged over each edge's carriers at 300 K", "program": "The DFT code and BoltzTraP2 26.3.1"}, "notes": ["A carrier's mass is the harmonic mean over directions.", "The distance to the next band is the least at one k-point, among the states within 0.1 eV of the edge.", "The moments are held in their order, which a real crystal may have lost at 300 K. Another order, even of nearly the same energy, can halve or double a heavy mass.", "Values are capped at 50 mₑ. A heavier mass is only rough, and the interpolation's noise can make it far too light.", "Coordinates of k are in the reciprocal axes of the conventional cell.", "The remaining notes are on the crystal's structure and ground state.", "r²SCAN can choose the wrong magnetic order, or give one to a crystal that really has none."], "caution": "Some of these results are doubtful; see the notes after them.", "structure": {"cell": {"a": 11.123, "b": 5.078, "c": 8.36}, "sites": [["Cu", "4b", 0.249, 0.2259, 0], ["N", "2a", 0, 0.2297, 0.0413], ["N", "2a", 0, 0.7812, 0.4735], ["N", "4b", 0.2105, 0.2301, 0.67], ["O", "2a", 0, 0.0484, 0.9465], ["O", "2a", 0, 0.6657, 0.6002], ["O", "4b", 0.0962, 0.3322, 0.0952], ["O", "4b", 0.096, 0.8488, 0.401], ["O", "4b", 0.2014, 0.3798, 0.7896], ["O", "4b", 0.2117, 0.3202, 0.5339], ["O", "4b", 0.2182, 0.9838, 0.6949]], "relaxed_in": "r²SCAN", "starting_structure": "a calculated one from the Materials Project"}, "values": {"electron_mass_mₑ": 14, "electron_masses_by_direction_mₑ": {"along c": 6.7, "along a": 19, "along b": "over 50"}, "electron_density_of_states_mass_mₑ": 11, "effective_density_of_conduction_states_at_300_K_per_cm3": 9.1e+20, "conduction_bottom_at": "zone-boundary point k = (0.5, 0.5, 0)", "distance_to_the_next_conduction_band_of_its_spin_eV": 0.0, "hole_mass_mₑ": 3.4, "hole_masses_by_direction_mₑ": {"along b": 2.2, "along c": 3.9, "along a": 5.7}, "hole_density_of_states_mass_mₑ": 3.2, "effective_density_of_valence_states_at_300_K_per_cm3": 1.5e+20, "valence_top_at": "zone-boundary point k = (0, 0.5, 0)", "distance_to_the_next_valence_band_of_its_spin_eV": 0.06}, "ground_state": {"method": "r²SCAN", "program": "dft", "energy_above_hull_meV_per_atom": 0, "magnetic_order": "antiferromagnetic"}, "notes_on_the_results": {"notes": ["Electrons, whose edge lies at the zone-boundary point k = (0.5, 0.5, 0): 6.72 mₑ along c, 19.0 along a and 99 along b, with a harmonic mean of 14.2. Their density-of-states mass, with all bands and valleys, is 10.9 mₑ. At the edge's own wavevector, the next band of its spin lies 0.15 eV higher. Among the states within 0.1 eV of the edge, that vertical distance falls to zero.", "HSE06 puts the conduction bottom at zone-boundary point k = (0, 0.5, 0), so the electrons' masses may differ from these.", "The gap of these bands, 1.41 eV, is well under HSE06's, 3.96, but HSE06 can overstate the gaps of such compounds, so either may be the nearer.", "The remaining notes are on the crystal's structure and ground state.", "Without a U, the gap in r²SCAN of a compound with moments on an open d shell can be several times too narrow."], "on_the_method": {"known_error": "We have no test on magnets or on bands as narrow as its electrons' and holes', whose masses depend strongly on the functional, and whose real carriers often hop as small polarons."}}, "run_times": {"this_property": ["r²SCAN single point with band energies, 7 runs (36 atoms, 96 k-points, spin-polarised): from 96 s (bands at 14 k-points) to 10 min (bands at 320 k-points) on 16 vCPUs (AMD EPYC), summing to 35 min.", "BoltzTraP2, band interpolation and Boltzmann transport (36 atoms, 12 bands, 443 irreducible k-points): 19 s on 4 vCPUs (AMD EPYC).", "Together these used 9.4 vCPU-hours."]}}